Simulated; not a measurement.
{"formula": "CsAuUS3", "space_group": "Cmcm", "property": "refractive index and optical absorption", "method": {"name": "r²SCAN+rVV10 by independent particles, moved to HSE06's gap, without excitons, local fields, phonons or spin–orbit coupling", "program": "dft", "known_error": "We have no test on magnets, and in our tests on 54 other crystals with direct gaps over 1.2 eV, it missed the refractive index measured below the gap by 3% on average."}, "notes": ["Spin–orbit coupling, which is left out, splits a partly filled f shell, and may change the gap and this spectrum markedly.", "The onsets share the error of HSE06's gap. We have no test on such magnets, and in our tests on four magnetic dioxides of actinides HSE06 missed the measured gap by 0.3 eV on average.", "Coordinates of k are in the reciprocal axes of the conventional cell.", "The remaining notes are on the crystal's structure and ground state.", "A partly filled 5f shell has several states in r²SCAN, and a calculation can end in one that is up to 0.1 eV per atom above the lowest, with another gap and another ranking of the magnetic orders.", "The ground state's moments on uranium are the spins alone, without the orbital moments that spin–orbit coupling brings. The real moments on uranium, and their order, may be quite different, or they may vanish.", "r²SCAN puts the filled 5f levels of uranium too high and the empty ones too low, so the real gap may be much wider than r²SCAN's.", "The ground state's two gaps alone don't show whether spin–orbit coupling has inverted the bands.", "With spin–orbit coupling a gap in r²SCAN+rVV10 is usually too narrow, unless the bands are inverted, so it needn't be nearer the real one than the gap without.", "r²SCAN+rVV10 can choose the wrong magnetic order, or give one to a crystal that really has none."], "caution": "The crystal's structure or ground state is in some doubt; see the notes after the results.", "structure": {"cell": {"a": 4.07, "b": 15.323, "c": 10.399}, "sites": [["Cs", "4c", 0, 0.2594, 0.25], ["Au", "4c", 0, 0.5535, 0.25], ["U", "4a", 0, 0, 0], ["S", "4c", 0, 0.946, 0.25], ["S", "8f", 0, 0.381, 0.5392]], "relaxed_in": "r²SCAN+rVV10", "starting_structure": "a calculated one from the Open Quantum Materials Database"}, "values": {"refractive_index_at_long_wavelengths": 2.37, "electronic_permittivity": 5.64, "refractive_index_at_589_nm": 2.58, "refractive_index_at_589_nm_by_polarisation": {"along a": 2.63, "along b": 2.26, "along c": 2.81}, "birefringence_at_long_wavelengths": 0.338, "birefringence_at_589_nm": 0.543, "abbe_number": null, "onset_of_direct_absorption_at_1_per_μm_eV": 2.43, "onset_above_band_gap_eV": 0.12, "onset_of_direct_absorption_at_10_per_μm_eV": 2.51, "direct_absorption_at_589_nm_per_μm": 0, "efficiency_of_an_ideal_solar_cell_0.5_μm_thick_by_direct_absorption_percent": 11.7}, "ground_state": {"method": "r²SCAN+rVV10", "program": "dft", "energy_above_hull_meV_per_atom": 0, "magnetic_order": "ferromagnetic", "kind_of_order_is_decided_in_this_method": false}, "notes_on_the_results": {"notes": ["Every transition is moved up by 1.69 eV, which makes the least direct gap 2.35 eV, as in HSE06. The band gap in HSE06 is 2.31 eV, and without phonons nothing is absorbed between the two.", "The transition across r²SCAN+rVV10's least direct gap, at a point near k = (0.4, 0, 0), is forbidden or nearly so: its Kane energy 2|p|²/m is under 0.01 eV. No transition at that point up to 3.0 eV higher has a mean Kane energy of 1 eV.", "The polarisations' onsets lie close together: their spread, from where one reaches 1 per μm to where all do, is 0.05 eV.", "Up to 9 eV, the mean ε₂, smoothed by 0.1 eV, has peaks of 2.8 at 2.7 eV, 2.9 at 3.9 eV, 4.6 at 5.0 eV and 7.0 at 6.5 eV.", "The mean index rises by 0.2898 from 656 to 486 nm, for an Abbe number of 5.4, which doesn't count, since the crystal absorbs at or near those wavelengths.", "Sunlight (AM1.5G) offers 8.8 mA/cm² above the band gap of 2.31 eV, of which a film 500 nm thick on a mirror, with no reflection at its front, absorbs 6.4. With only the radiative loss of a perfect absorber with that gap, a film's efficiency would be 11.7%. That is as uncertain as the absorption near the edge.", "The shift exceeds the gap that it corrects, so the strength of the absorption near the edge is uncertain. Where that absorption is strong, the index is uncertain too, even at long wavelengths. In a magnet one shift for all transitions is crude, and those within an ion's own shell, which colour many such crystals, are missing. With uranium, spin–orbit coupling could lower the edge by anything from almost nothing to about 1.2 eV, and no value from this spectrum is corrected for that. If p, d or f levels of Au and uranium form a band edge, spin–orbit coupling mixes them, which can brighten a weak or forbidden transition, though not one that parity forbids. r²SCAN+rVV10 misplaces the f levels of uranium, so the transitions from or to them are unreliable.", "The remaining notes are on the crystal's structure and ground state.", "The magnetic order is undecided, since the lowest states are too close to rank with confidence.", "The magnetic order is in doubt, since the runs that ranked the orders may have filled the orbitals differently."]}, "run_times": {"this_property": ["HSE06 single point with band energies, 2 runs (12 atoms, 24 k-points, bands at 4 k-points, spin-polarised): 8.8 to 9.1 min each on 16 vCPUs (Intel Xeon).", "PBEsol+U single point, 2 runs (12 atoms, 10 k-points, spin-polarised): 18 to 42 s each on 4 vCPUs (Intel Xeon).", "PBEsol+U search for the lowest filling of the orbitals (12 atoms, 10 k-points, spin-polarised, light settings): 3.1 min on 4 vCPUs (Intel Xeon).", "r²SCAN+rVV10 single point with independent-particle optics, 2 runs (12 atoms, 120 k-points, spin-polarised): 2.5 min (1 k-point for the optics, 43 empty bands) and 8.4 min (83 empty bands, k·p interpolation between the k-points) on 16 vCPUs (AMD EPYC).", "Together these used 7.9 vCPU-hours."]}}